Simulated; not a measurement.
{"property": "formation energy and charge levels of a defect in a 2D semiconductor or insulator", "host": "monolayer PdSe₂ (pentagonal)", "formula": "PdSe2", "defect": "a vacancy on a site of Se", "symbol": "v_Se", "series": ["Atoms on a site of Se, in monolayer PdSe₂, with what is put in changing", "Monolayers with a vacancy on the site of an anion, with the host changing"], "method": "Plane-wave PAW DFT in our DFT code, on a free-standing monolayer that repeats only in its plane, with no symmetry and no vibrations. r²SCAN+rVV10 made 80 rough relaxations in a cell of 48 sites at one k-point, from different sites, remade bonds, random moves and net spins, and from the lowest neutral shapes among 120 relaxations in the learned potential PET-MAD and in another. r²SCAN+rVV10 relaxed the lowest few at each charge in the main cell of 72 sites at Γ, and HSE06, which has no dispersion here, relaxed the lowest few of those, and each charge's shape at the next. r²SCAN+rVV10 also tried HSE06's lowest. rev-vdW-DF2 relaxed only r²SCAN+rVV10's lowest, or failing that HSE06's. Each of these three functionals has its own lattice, which is held. Forces were brought under 0.025 eV/Å. The charges from −2 to +2 were tried. The screened hybrid is a single point on HSE06's structure. It is r²SCAN with a share of exact exchange that follows the sheet's calculated screening, from 7% at short range to 100% at long range. Spin–orbit coupling is only in the values that name it, which are single points with any moment along the normal. Each listed charge's lowest state in the main cell was tested by our DFT code's search for lower electronic states. A charged cell is corrected to a lone defect by our own form of the dielectric-slab correction (after Komsa and others, Phys. Rev. X 4, 031044), with r²SCAN+rVV10's static polarisabilities and the far atoms' potentials.", "lab_check_and_known_error": "This kind missed its lab check for levels, sites and ionisation energies, and passed it for the type of doping. The levels were measured by tunnelling in Mo and W dichalcogenides on substrates, while these sheets are free, and are themselves uncertain by 0.1 to 0.35 eV. With spin–orbit shifts added, HSE06's one-electron levels missed 21 measured depths by 0.30 eV on average (14% of the gap, against a mark of 10%), mostly by being shallower, and ordered 87% of clearly different pairs rightly. Its charge transition levels missed 12 by 0.29 eV (15%), the screened hybrid's by 0.27 (14%), and both ordered only 55% rightly. HSE06 had the measured type of doping in 24 of 26 cases, and the site, shape or spin in 10 of 14, some of them measured on thicker crystals, and two hosts' ionisation energies missed by 3% on average. Before doubtful measurements were set aside those were 25 of 29, 10 of 15 and, for three hosts, 6%. No formation energy was checked against a measurement. In r²SCAN+rVV10, and mostly in Mo and W dichalcogenides, a cell about twice as large moved formation energies and levels by 0.02 eV on average (under 1% of the mean energy or gap), though a shallow carrier's can move by 0.2. In that functional VASP repeated 49 formation energies to 0.02 eV on average (0.7% of their mean size), and 99 levels to under 0.01 eV (0.3% of the gap). In 59 cases from across this kind, a search with three times the starts found an HSE06 state that was over 0.1 eV lower (4% of a typical gap) at 10 of 195 charges, by up to 0.85 eV, though at none in a Mo or W dichalcogenide.", "definitions": "A defect counts as named while its guests stay near their sites and no other atom leaves its own by most of a bond. Other defects of the same atoms, such as swaps, weren't searched in full. Charge transition levels are thermodynamic, between the lowest shapes and spins found at each charge, and include the weakly screened energy of charging a sheet in vacuum. Of the band gaps, only the screened hybrid's and G₀W₀'s have that energy too, so a level just beyond another method's edge (a negative depth) can be inside a free sheet's gap. The screened hybrid's depths can be a few tenths of an eV too large, as its gap is mostly wider than G₀W₀'s and lacks spin–orbit coupling. A substrate or a dielectric would narrow the gap, and make donors and acceptors shallower. A carrier spreads over the cell if its mean weight on the outer half of the atoms is over 60% of that on all. A charge that is only such a carrier isn't counted, and a method that doesn't hold a charge has no value for its levels. A defect that is positive at mid-gap acts as a donor, and one that is negative as an acceptor, while a neutral one may still be a deep trap. There two charges are given where a level lies within 0.1 eV, and a neutral defect's spread carrier counts as given up. The screening length is 2π times the in-plane polarisability. One-electron levels are Kohn–Sham eigenvalues above that method's valence band, aligned by the far atoms with no charge correction. They're among the ten bands on either side of the last filled one, less those that spread over the cell. Without spin or spin–orbit coupling each holds two electrons. HSE06's solid reservoirs have r²SCAN+rVV10's cells, which are scaled to its own minimum unless they hold layers, chains or molecules. In a limit that is rich in one of the host's elements, the monolayer sets the other's, and no further compound is considered. A method in which the monolayer is unstable against its elements has no such limits. Heights count from the bent sheet, and nearest atoms are in Å from the defect's middle, with z along the normal. Moments are Hirshfeld's. A small v is a vacancy.", "notes": ["HSE06 suits metals poorly, so its formation energies that rest on metallic Pd are less sure, though the levels don't rest on that. In HSE06, r²SCAN+rVV10 and rev-vdW-DF2 that metal has a cohesion of about 3.0, 4.4 and 4.0 eV an atom.", "In HSE06 the level to the charge +2 lies well inside the valence band, and isn't listed.", "In the screened hybrid the charge -2 is stable over less than 0.15 eV, which is within the method's error."], "host_values": {"lattice_constants_Å": {"HSE06": [5.681, 5.846], "r²SCAN+rVV10": [5.642, 5.846], "rev-vdW-DF2": [5.678, 5.882]}, "bonds_in_HSE06_Å": {"Se–Se": [2.37], "Pd–Se": [2.43, 2.44]}, "band_gap_eV": {"HSE06": 2.21, "screened hybrid": 2.8, "r²SCAN+rVV10": 1.61, "rev-vdW-DF2": 1.39, "r²SCAN+rVV10 with spin–orbit coupling": 1.6, "G₀W₀ from r²SCAN, on HSE06's structure": 2.54}, "valence_band_from_the_vacuum_eV": {"HSE06": -5.97, "screened hybrid": -6.3, "r²SCAN+rVV10": -5.61, "rev-vdW-DF2": -5.6, "r²SCAN+rVV10 with spin–orbit coupling": -5.61}, "static_screening_length_in_r²SCAN+rVV10_Å": 28.5, "formation_energy_eV_per_formula_unit": {"HSE06": -1.3, "r²SCAN+rVV10": -0.51, "rev-vdW-DF2": -0.38}}, "formation_energy_when_neutral_eV": {"from solid Se (P3_121)": {"HSE06": 2.33, "r²SCAN+rVV10": 2.12, "rev-vdW-DF2": 1.97}, "Se-rich": {"HSE06": 2.33, "r²SCAN+rVV10": 2.12, "rev-vdW-DF2": 1.97}, "Pd-rich": {"HSE06": 1.67, "r²SCAN+rVV10": 1.87, "rev-vdW-DF2": 1.78}}, "charge_with_the_Fermi_level_at_mid_gap": {"HSE06": "0", "screened hybrid": "0", "r²SCAN+rVV10": "0", "rev-vdW-DF2": "0"}, "charges_stable_within_the_gap": {"HSE06": [0, -1], "screened hybrid": [1, 0, -1, -2]}, "charge_transition_levels": [{"transition": "(+1/0)", "from_the_vacuum_eV": {"HSE06": -6.06, "screened hybrid": -6.06, "r²SCAN+rVV10": -5.9, "rev-vdW-DF2": -5.91, "r²SCAN+rVV10 with spin–orbit coupling": -5.9}, "above_the_valence_band_eV": {"HSE06": -0.09, "screened hybrid": 0.24, "r²SCAN+rVV10": -0.29, "rev-vdW-DF2": -0.31, "r²SCAN+rVV10 with spin–orbit coupling": -0.29}, "below_the_conduction_band_eV": {"HSE06": 2.3, "screened hybrid": 2.56, "r²SCAN+rVV10": 1.9, "rev-vdW-DF2": 1.7, "r²SCAN+rVV10 with spin–orbit coupling": 1.89}}, {"transition": "(0/-1)", "from_the_vacuum_eV": {"HSE06": -4.1, "screened hybrid": -4.13, "r²SCAN+rVV10": -4.08, "rev-vdW-DF2": -4.22, "r²SCAN+rVV10 with spin–orbit coupling": -4.08}, "above_the_valence_band_eV": {"HSE06": 1.88, "screened hybrid": 2.17, "r²SCAN+rVV10": 1.54, "rev-vdW-DF2": 1.38, "r²SCAN+rVV10 with spin–orbit coupling": 1.53}, "below_the_conduction_band_eV": {"HSE06": 0.34, "screened hybrid": 0.64, "r²SCAN+rVV10": 0.07, "rev-vdW-DF2": 0.01, "r²SCAN+rVV10 with spin–orbit coupling": 0.07}}, {"transition": "(-1/-2)", "from_the_vacuum_eV": {"HSE06": -3.45, "screened hybrid": -3.56, "r²SCAN+rVV10": -3.51, "rev-vdW-DF2": -3.65, "r²SCAN+rVV10 with spin–orbit coupling": -3.51}, "above_the_valence_band_eV": {"HSE06": 2.53, "screened hybrid": 2.74, "r²SCAN+rVV10": 2.11, "rev-vdW-DF2": 1.94, "r²SCAN+rVV10 with spin–orbit coupling": 2.1}, "below_the_conduction_band_eV": {"HSE06": -0.31, "screened hybrid": 0.06, "r²SCAN+rVV10": -0.5, "rev-vdW-DF2": -0.55, "r²SCAN+rVV10 with spin–orbit coupling": -0.49}}], "agreement_of_the_methods": "HSE06, r²SCAN+rVV10 and rev-vdW-DF2 agree on the sign of the formation energy from the elements, and span 0.36 eV, or 15% of the largest. HSE06, screened hybrid, r²SCAN+rVV10 and rev-vdW-DF2 agree on its charge at mid-gap. From the vacuum, the 4 functionals' (+1/0) levels span 0.16 eV, or 7% of HSE06's gap. From the vacuum, the 4 functionals' (0/-1) levels span 0.14 eV, or 6% of HSE06's gap. From the vacuum, the 4 functionals' (-1/-2) levels span 0.20 eV, or 9% of HSE06's gap.", "states": [{"charge": 1, "method": "HSE06", "net_spin_μB": 1, "structure": "A site of Se is empty, and around it Pd–Pd is 4.06 Å, against 4.08 Å in the perfect sheet and Pd–Se is 2.98 and 3.35 Å, against 3.60 and 3.74 Å in the perfect sheet. The sheet bends by 0.2 Å across the cell.", "largest_moments_μB": ["Se 0.70", "Pd 0.11", "Pd 0.10"], "one_electron_levels_in_the_gap_eV": {"HSE06": ["1.37: up, empty, 53% on Se, 47% on Pd", "1.61: up, empty, 54% on Se, 46% on Pd", "0.54: down, empty, 73% on Se, 27% on Pd", "1.40: down, empty, 53% on Se, 47% on Pd", "1.61: down, empty, 54% on Se, 46% on Pd"], "r²SCAN+rVV10 with spin–orbit coupling": ["0.11: empty", "1.05 (×2): empty", "1.14 (×2): empty"]}, "charge_correction_eV": 0.64, "nearest_atoms": ["Se -0.88 1.13 -0.01", "Pd 2.08 0.77 0.00", "Pd -0.67 -2.22 -0.07", "Se 1.53 -2.85 0.74", "Se 1.70 2.97 0.91", "Pd -3.32 0.62 0.12", "Se 2.74 -1.50 -0.77", "Se -2.89 -1.58 -0.80", "Pd -0.54 3.55 0.18"]}, {"charge": 0, "method": "HSE06", "net_spin_μB": 0, "structure": "A site of Se is empty, and around it Pd–Pd is 3.94 Å, against 4.08 Å in the perfect sheet and Pd–Se is 2.84 and 3.16 Å, against 3.60 and 3.74 Å in the perfect sheet. Of the host's atoms, these have drawn together: Pd–Se from 3.60 to 2.84 Å.", "one_electron_levels_in_the_gap_eV": {"HSE06": ["0.15: filled, 73% on Se, 27% on Pd", "1.76: empty, 54% on Se, 46% on Pd", "1.86: empty, 54% on Se, 46% on Pd"], "r²SCAN+rVV10 with spin–orbit coupling": ["0.13 (×2): filled", "1.20 (×2): empty", "1.27 (×2): empty"]}, "nearest_atoms": ["Se -0.79 1.01 -0.41", "Pd 2.03 0.75 -0.14", "Pd -0.66 -2.13 -0.06", "Se 1.56 -2.82 0.71", "Se 1.61 2.89 0.82", "Pd -3.29 0.62 0.14", "Se 2.75 -1.52 -0.85", "Se -2.86 -1.53 -0.78", "Pd -0.56 3.52 0.06"]}, {"charge": -1, "method": "HSE06", "net_spin_μB": 1, "structure": "A site of Se is empty, and around it Pd–Pd is 4.00 Å, against 4.08 Å in the perfect sheet and Pd–Se is 2.81 and 3.52 Å, against 3.60 and 3.74 Å in the perfect sheet. Of the host's atoms, these have drawn together: Pd–Se from 3.60 to 2.81 Å. The sheet bends by 0.2 Å across the cell.", "largest_moments_μB": ["Pd 0.49", "Se 0.13", "Se 0.07", "Se 0.06"], "one_electron_levels_in_the_gap_eV": {"HSE06": ["0.07: up, filled, 68% on Se, 32% on Pd", "0.11: up, filled, 73% on Se, 27% on Pd", "0.30: up, filled, 72% on Se, 28% on Pd", "1.20: up, filled, 56% on Se, 44% on Pd", "1.96: up, empty, 53% on Se, 47% on Pd", "0.11: down, filled, 65% on Se, 35% on Pd", "0.15: down, filled, 72% on Se, 28% on Pd", "0.34: down, filled, 72% on Se, 28% on Pd", "1.94: down, empty, 53% on Se, 47% on Pd"], "r²SCAN+rVV10 with spin–orbit coupling": ["0.04: filled", "0.08 (×2): filled", "0.11: filled", "0.29: filled", "0.33: filled", "1.08: filled", "1.33: empty", "1.37: empty", "1.54: empty"]}, "charge_correction_eV": 0.68, "nearest_atoms": ["Se -0.79 1.22 -0.36", "Pd 1.97 0.77 -0.06", "Pd -0.61 -2.29 -0.12", "Se 1.57 -2.90 0.79", "Se 1.54 2.92 0.87", "Pd -3.25 0.66 0.09", "Se 2.73 -1.52 -0.73", "Se -2.75 -1.46 -0.87", "Pd -0.58 3.64 0.08"], "next_states_found": [{"higher_by_eV": {"HSE06": 0.25}, "net_spin_μB": 1, "structure": "One Pd lies 0.62 Å inwards and 0.81 Å sideways from a site of Se, with 3 Se at 2.44, 2.51 and 2.55 Å and 1 Pd at 2.76 Å. A site of Pd is empty, and around it Se–Se is 3.42 and 3.82 Å, against 3.33 and 3.55 Å in the perfect sheet. Those two sites are 2.43 Å apart. The sheet bends by 0.3 Å across the cell."}]}, {"charge": -2, "method": "HSE06", "net_spin_μB": 0, "structure": "One Pd lies 0.70 Å inwards and 0.71 Å sideways from a site of Se, with 3 Se at 2.42, 2.55 and 2.59 Å and 1 Pd at 2.66 Å. A site of Pd is empty, and around it Se–Se is 3.38 and 3.82 Å, against 3.33 and 3.55 Å in the perfect sheet. Those two sites are 2.43 Å apart. The sheet bends by 0.3 Å across the cell.", "Bader_charges_e": ["Pd +0.06"], "one_electron_levels_in_the_gap_eV": {"HSE06": ["0.06: filled, 63% on Se, 37% on Pd", "0.24: filled, 64% on Se, 36% on Pd", "0.34: filled, 63% on Se, 37% on Pd", "0.49: filled, 79% on Se, 20% on Pd", "0.88: filled, 60% on Se, 40% on Pd"], "r²SCAN+rVV10 with spin–orbit coupling": ["0.03 (×2): filled", "0.08 (×2): filled", "0.23 (×2): filled", "0.32 (×2): filled", "0.43 (×2): filled", "0.69 (×2): filled"]}, "charge_correction_eV": 2.67, "nearest_atoms": ["Pd 0.27 0.76 -0.20", "Se -2.13 0.01 -0.79", "Se 1.82 -1.18 0.38", "Se -0.81 2.78 -1.00", "Pd 2.56 2.09 -0.46", "Se -1.03 -3.16 -1.22", "Se 1.83 4.16 0.57", "Se 3.24 -0.09 -1.13", "Se -3.57 -1.44 0.49", "Pd -3.02 2.16 -0.15", "Se 0.21 -4.27 0.43", "Pd -0.28 5.03 -0.16"], "next_states_found": [{"higher_by_eV": {"HSE06": 0.57}, "net_spin_μB": 0, "structure": "A site of Se is empty, and around it Pd–Pd is 3.85 Å, against 4.08 Å in the perfect sheet and Pd–Se is 3.18 and 3.45 Å, against 3.60 and 3.74 Å in the perfect sheet. The sheet bends by 0.2 Å across the cell."}]}], "lowest_neutral_shapes_of_the_search": [{"method": "r²SCAN+rVV10, roughly, in the small cell", "above_the_lowest_eV": 0.0, "net_spin_μB": 0, "structure": "A site of Se is empty, and around it Pd–Pd is 3.92 Å, against 4.06 Å in the perfect sheet and Pd–Se is 2.80 and 3.12 Å, against 3.58 and 3.75 Å in the perfect sheet. Of the host's atoms, these have drawn together: Pd–Se from 3.58 to 2.80 Å."}, {"method": "r²SCAN+rVV10, roughly, in the small cell", "above_the_lowest_eV": 0.04, "net_spin_μB": 0, "structure": "One Se lies 0.75 Å inwards and 0.82 Å sideways from a site of Se, with 4 Pd at 2.66, 2.69, 2.75 and 2.86 Å. A site of Se is empty, and around it Pd–Pd is 3.94 Å, against 4.06 Å in the perfect sheet. Those two sites are 2.39 Å apart. The sheet bends by 0.2 Å across the cell."}, {"method": "r²SCAN+rVV10, roughly, in the small cell", "above_the_lowest_eV": 0.78, "net_spin_μB": 2, "structure": "A site of Se is empty, and around it Pd–Pd is 3.97 Å, against 4.06 Å in the perfect sheet and Pd–Se is 3.00 and 3.41 Å, against 3.58 and 3.75 Å in the perfect sheet. The sheet bends by 0.2 Å across the cell."}, {"method": "r²SCAN+rVV10, roughly, in the small cell", "above_the_lowest_eV": 0.82, "net_spin_μB": 0, "structure": "One Pd lies 0.56 Å inwards and 0.89 Å sideways from a site of Se, with 3 Se at 2.46, 2.48 and 2.50 Å and 1 Pd at 2.78 Å. A site of Pd is empty, and around it Se–Se is 3.25 and 3.77 Å, against 3.34 and 3.55 Å in the perfect sheet. Those two sites are 2.42 Å apart. The sheet bends by 0.2 Å across the cell."}], "run_times": ["r²SCAN+rVV10 single point in our DFT code (48 atoms): 26 s on 4 vCPUs (AMD EPYC).", "r²SCAN+rVV10 rough relaxations of the search, up to eight in turn, in our DFT code, 19 runs (47 atoms): 80 to 1,632 s each on 4 vCPUs (AMD EPYC, Intel Xeon).", "relaxations with a learned potential, and not DFT (47 atoms): 6 s on one shared H100.", "relaxations with the learned potential PET-MAD, and not DFT (47 atoms): 70 s on 16 vCPUs (Intel Xeon).", "r²SCAN+rVV10 single point in our DFT code, 7 runs (71 to 72 atoms): 29 to 119 s each on 16 vCPUs (AMD EPYC, Intel Xeon).", "r²SCAN+rVV10 relaxation in our DFT code, 13 runs (71 atoms): 70 to 277 s each on 16 vCPUs (AMD EPYC).", "HSE06 single point in our DFT code (72 atoms): 16 s on one H200.", "HSE06 relaxation in our DFT code, 9 runs (71 atoms): 13 to 23 s each on one H200.", "HSE06 relaxation in our DFT code (71 atoms): 11 s on one H100.", "HSE06 relaxation in our DFT code, 3 runs (71 atoms): 144 to 204 s each on 16 vCPUs (AMD EPYC).", "HSE06 search for a lower electronic state in our DFT code (71 atoms): 1,226 s on 32 vCPUs (Intel Xeon).", "r²SCAN+rVV10 search for a lower electronic state in our DFT code, 5 runs (71 atoms): 185 to 1,432 s each on 16 vCPUs (AMD EPYC, Intel Xeon).", "screened hybrid single point in our DFT code (72 atoms): 26 s on one H200.", "screened hybrid single point with a search for a lower electronic state in our DFT code (71 atoms): 887 s on 32 vCPUs (Intel Xeon).", "rev-vdW-DF2 single point in our DFT code (72 atoms): 23 s on 16 vCPUs (AMD EPYC).", "rev-vdW-DF2 relaxation with a search for a lower electronic state in our DFT code, 5 runs (71 atoms): 51 to 208 s each on 16 vCPUs (AMD EPYC).", "r²SCAN+rVV10 spin–orbit single point in our DFT code (72 atoms): 11 s on one H200.", "r²SCAN+rVV10 spin–orbit single point with a search for a lower electronic state in our DFT code (71 atoms): 387 s on 32 vCPUs (Intel Xeon).", "HSE06 search for a lower electronic state in our DFT code, 4 runs (71 atoms): 25 to 42 s each on one H200.", "screened hybrid single point with a search for a lower electronic state in our DFT code, 4 runs (71 atoms): 39 to 90 s each on one H200.", "r²SCAN+rVV10 spin–orbit single point with a search for a lower electronic state in our DFT code, 4 runs (71 atoms): 15 to 38 s each on one H200."]}